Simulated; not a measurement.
{"formula": "AgInTeSe", "space_group": "I2_12_12_1", "property": "Seebeck coefficient against doping and temperature", "of": {"carriers": "electrons"}, "method": {"name": "Boltzmann equation at a constant relaxation time, on r²SCAN's bands with spin–orbit coupling and without rVV10", "program": "The DFT code and BoltzTraP2 26.3.1", "known_error": "In our tests on 18 doped crystals with gaps under 1 eV in r²SCAN, it missed 76 measured coefficients by 24 μV/K in the median, and nine in ten by under 100."}, "notes": ["BoltzTraP2 interpolated the bands from 183 k-points that symmetry leaves distinct, and misses further points near the edges by about 2 meV.", "The undoped values hang on the gap, and the coefficient above all on the assumption that electrons and holes have the same relaxation time. At 300 K they hold only for a perfect crystal, since a real one's defects can outnumber so few carriers.", "Each mass is that of one parabolic band with as many electrons and the same conductivity or Seebeck coefficient. Those are of the electrons alone, and count the undoped crystal's own among them.", "The values without an axis are for grains of all orientations side by side.", "While one sign of carrier conducts, the coefficient depends on how the relaxation time changes with energy, and not on its length. The second set of values has scattering in proportion to the density of states, which in doped crystals missed measurements by more, nearly always falling short, and sometimes had the wrong sign.", "The highest power factor is sought among the dopings of 10¹⁷ to 10²¹ per cm³ that give the coefficient the carriers' own sign, and leave the Fermi level within 0.5 eV of the gap.", "Doping only moves the Fermi level in the static crystal's bands, which is crude at 10²¹ per cm³. Phonon drag and polarons are left out, and whether the crystal can be so doped or so heated isn't calculated.", "The remaining notes are on the crystal's structure and ground state.", "r²SCAN+rVV10 puts Cu's and Ag's filled d levels too high, so such a compound's gap is typically 0.6 to 1.1 eV too narrow, and can close.", "With spin–orbit coupling a gap in r²SCAN+rVV10 is usually too narrow, so it needn't be nearer the real one than the gap without."], "caution": "Some of these results are doubtful; see the notes after them.", "structure": {"cell": {"a": 6.239, "b": 6.37, "c": 12.242}, "sites": [["Ag", "4c", 0, 0.25, 0.1101], ["In", "4c", 0, 0.25, 0.6203], ["Te", "4a", 0.7618, 0, 0.25], ["Se", "4b", 0.25, 0.9871, 0]], "relaxed_in": "r²SCAN+rVV10", "starting_structure": "a calculated one from the Materials Project"}, "values": {"net_doping_per_cm3": [1e+18, 1e+19, 1e+20, 1e+21], "seebeck_coefficient_microvolt_per_K": {"300 K": [-157, -53, null, null], "600 K": [-242, -105, null, null], "900 K": [-194, -148, null, null]}, "seebeck_coefficient_with_scattering_by_density_of_states_microvolt_per_K": {"300 K": [-99, -13, null, null], "600 K": [-173, -38, null, null], "900 K": [-168, -68, null, null]}, "seebeck_coefficient_by_axis_microvolt_per_K": {"a": {"300 K": [-157, -53, null, null], "600 K": [-241, -104, null, null], "900 K": [-194, -147, null, null]}, "b": {"300 K": [-159, -54, null, null], "600 K": [-243, -106, null, null], "900 K": [-191, -149, null, null]}, "c": {"300 K": [-157, -53, null, null], "600 K": [-241, -104, null, null], "900 K": [-196, -147, null, null]}}, "conductivity_over_relaxation_time_1e18_per_ohm_m_s": {"300 K": [0.36, 2.5, null, null], "600 K": [0.32, 2.3, null, null], "900 K": [0.59, 2.1, null, null]}, "conductivity_over_relaxation_time_by_axis_1e18_per_ohm_m_s": {"a": {"300 K": [0.37, 2.6, null, null], "600 K": [0.33, 2.4, null, null], "900 K": [0.61, 2.2, null, null]}, "b": {"300 K": [0.32, 2.3, null, null], "600 K": [0.28, 2.1, null, null], "900 K": [0.53, 1.9, null, null]}, "c": {"300 K": [0.38, 2.6, null, null], "600 K": [0.33, 2.4, null, null], "900 K": [0.62, 2.2, null, null]}}, "undoped_seebeck_coefficient_microvolt_per_K": {"300 K": -512, "600 K": -256, "900 K": -174}, "undoped_seebeck_coefficient_with_scattering_by_density_of_states_microvolt_per_K": {"300 K": -609, "600 K": -292, "900 K": -188}, "undoped_seebeck_coefficient_by_axis_microvolt_per_K": {"a": {"300 K": -515, "600 K": -256, "900 K": -175}, "b": {"300 K": -510, "600 K": -250, "900 K": -169}, "c": {"300 K": -510, "600 K": -259, "900 K": -178}}, "undoped_conductivity_over_relaxation_time_1e18_per_ohm_m_s": {"300 K": 0.00075, "600 K": 0.081, "900 K": 0.47}, "undoped_conductivity_over_relaxation_time_by_axis_1e18_per_ohm_m_s": {"a": {"300 K": 0.00078, "600 K": 0.084, "900 K": 0.49}, "b": {"300 K": 0.00066, "600 K": 0.073, "900 K": 0.43}, "c": {"300 K": 0.00081, "600 K": 0.086, "900 K": 0.5}}, "undoped_carriers_of_each_sign_per_cm3": {"300 K": 1700000000000000.0, "600 K": 2.3e+17, "900 K": 1.7e+18}, "fermi_level_above_the_conduction_band_bottom_eV": {"300 K": [0.04, 0.2, null, null], "600 K": [0.0, 0.18, null, null], "900 K": [-0.01, 0.15, null, null]}, "conductivity_mass_in_electron_masses": {"300 K": [0.078, 0.11, null, null], "600 K": [0.094, 0.12, null, null], "900 K": [0.12, 0.13, null, null]}, "seebeck_mass_in_electron_masses": {"300 K": [0.065, 0.083, null, null], "600 K": [0.074, 0.088, null, null], "900 K": [0.085, 0.096, null, null]}, "highest_power_factor_over_relaxation_time_1e10_W_per_m_K2_s": {"300 K": 0.9, "600 K": 2.6, "900 K": 4.9}, "doping_at_that_power_factor_per_cm3": {"300 K": 1e+18, "600 K": 7e+18, "900 K": 2e+19}, "seebeck_coefficient_at_that_power_factor_microvolt_per_K": {"300 K": -136, "600 K": -125, "900 K": -110}, "gap_of_these_bands_eV": 0.37}, "ground_state": {"method": "r²SCAN+rVV10", "program": "dft", "energy_above_hull_meV_per_atom": 11, "magnetic_order": "none"}, "notes_on_the_results": {"notes": ["The undoped crystal's own electrons and holes change the coefficient by 10 μV/K or more up to 10¹⁸ per cm³ at 900 K, and the second set's often at heavier doping and lower temperature too. Those values hang on the gap, and on giving electrons and holes the same relaxation time. r²SCAN usually makes a gap too narrow. HSE06 gives these bands a gap of 0.81 eV.", "The bands have a gap of 0.37 eV, against a gap of 0.49 eV without spin–orbit coupling.", "Within 0.3 eV of their bottom, the conduction bands have minima at Γ (one valley).", "A null Seebeck coefficient at one doping is where the Fermi level would lie over 0.5 eV beyond the gap, which wasn't calculated."]}, "run_times": {"this_property": ["r²SCAN single point, 2 runs (8 atoms): 9 s (36 k-points) and 19 s (147 k-points) on 4 vCPUs (AMD EPYC).", "r²SCAN single point with band energies, 2 runs (8 atoms, 96 k-points): 11 s (bands at 4 k-points) and 33 s (bands at 95 k-points) on 4 vCPUs (AMD EPYC).", "r²SCAN+SOC single point with band energies, 4 runs (8 atoms, 75 k-points): from 28 s (bands at 32 k-points) to 48 s (bands at 71 k-points) on 16 vCPUs (AMD EPYC), summing to 2.5 min.", "BoltzTraP2, band interpolation and Boltzmann transport (8 atoms, 8 bands, 183 irreducible k-points): 8 s on 4 vCPUs (AMD EPYC).", "BoltzTraP2, band interpolation and search for valleys (8 atoms, 8 bands, 183 irreducible k-points): 9 s on 4 vCPUs (AMD EPYC).", "Together these used 46 vCPU-minutes."]}}